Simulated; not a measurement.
{"material": "amorphous Zr₀.₈Mg₀.₂O₁.₈ on monolayer MoS₂", "family": "amorphous insulators on monolayer channels", "design": {"channel": "MoS2", "host": "Zr", "guest": "Mg", "share": 0.2, "nitrogen": 0}, "what": "one periodic stack of amorphous Zr₀.₈Mg₀.₂O₁.₈ and monolayer MoS₂, with two interfaces", "formula": "Mg8Mo12Zr32H8O76S24", "method": "A stack is periodic, with one perfect trigonal prismatic sheet of 12 formula units between the two faces of a film of the insulator. The film was melted and quenched alone by the learned potential PET-MAD, with every mass set to 25 u, and four hydrogens on each face, which extra anions balance (two H₂O in an oxide). Restraints kept it within 21 Å, the anions apart, and each hydrogen on an anion near its face. That potential, with D3's dispersion, laid the sheet on the film and set the stack's height. Then r²SCAN+rVV10 relaxed its atoms for up to about eight steps at Γ, and r²SCAN at one other k-point lined up the sheet and the film's middle by the potentials at their atoms. The insulator's edges are medians over 6 cells of the glass alone, which PET-MAD quenched and r²SCAN relaxed. They are from PBE0 with 1/ε∞ of exact exchange, in one snapshot of PET-MAD's zero-point and 300 K vibrations. The sheet is cut from the 2H crystal, as r²SCAN+rVV10 relaxes that. Its edges are the free sheet's in HSE06, each moved as spin–orbit coupling moves r²SCAN's. The code is our DFT code, but for the crystal, the spin–orbit shifts and the glass's ε∞, which are VASP's.", "check_against_measurements": {"summary": "This method failed its check, against 20 barriers for holes by photoemission on MoS₂ and WS₂ of one or more layers. A change of insulator was 1.31 eV off (root mean square), where 0.5 was allowed and predicting no change gives 1.28. The values were 1.0 eV off, and the worst, one each of TiO₂ and ZnO, 2.5 eV. Three changes of channel on silica were 0.95 eV off, against 0.57. Six conduction edges by internal photoemission were from 0.4 eV too low to 1.4 eV too high. These figures are from before hydrogen was tethered to the anions in the melt. The channel's gap, which the barrier for electrons subtracts, is unchecked, as are the density, the permittivity and the bonds.", "properties": {}}, "caveats": ["The barriers rest on the dipoles of the film's faces, which the potential and the assumed amount of hydrogen set, and the standard errors leave that out. The potential feels no long-range field, and nothing keeps a film unpolarised. So a stack's barriers are for the film's middle, between faces whose own can differ by 2 eV. An insulator that is grown on a sheet may meet it quite differently, and its screening of the sheet's gap isn't included.", "A stack has a gap if r²SCAN gives it over 0.3 eV at its one k-point. The others are averaged in, and the mean is unsound if they are the majority.", "By our own rule, a cell is partly crystallised if its cations' strongest Bragg peak is over half a perfect crystal's. Glassy ones have 0.15 to 0.4 of it, and some lie between.", "The hybrid's gaps of these glasses can miss those of real films by about 2 eV either way. Silica's is 9.9 eV against a measured 8.9 (Afanas'ev and Stesmans, 2000).", "The quick quench leaves defects in some films, such as molecules of water, or silicon with under four anions."], "against_photoemission": "This very pair wasn't compared. In the check's ZrO₂ on monolayer MoS₂, the barrier for holes is 1.51 eV below one group's measured value. In the check's ZrO₂ on multilayer MoS₂, the barrier for holes is 0.23 eV above one group's measured value. Those two groups' measurements conflict by about 1.7 eV, once the calculated change with thickness is allowed for. This design may miss by another amount.", "this_stack": {"electron_barrier_ev": 2.449, "hole_barrier_ev": 1.339, "r2scan_gap_at_one_k_point_ev": 2.022}, "mean_of_all_stacks": {"electron_barrier_ev": 2.257, "hole_barrier_ev": 1.531, "percent_with_a_gap": 100.0}, "partly_crystallised": false, "strongest_bragg_peak_of_the_cations": 0.273, "closest_pair_across_without_hydrogen": {"atoms": "S–O", "angstrom": 2.93}, "hydrogens_on_no_anion": 0, "oxygens_with_two_or_more_hydrogens": 0, "quench_ps": 14.4, "structure_from_learned_potential": {"lattice_angstrom": [[11.0, 0.0, 0.0], [-5.5, 9.526, 0.0], [0.0, 0.0, 23.717]], "sites_fractional": [["Mo", 0.1937, 0.6704, 0.0628], ["S", 0.862, 0.3377, 0.9964], ["S", 0.8597, 0.3371, 0.1275], ["Mo", 0.3605, 0.0036, 0.0619], ["S", 0.0281, 0.672, 0.9971], ["S", 0.0268, 0.6691, 0.1284], ["Mo", 0.1943, 0.17, 0.063], ["S", 0.8619, 0.8373, 0.9992], ["S", 0.8606, 0.8366, 0.1296], ["Mo", 0.3594, 0.5038, 0.0635], ["S", 0.0268, 0.1698, 0.9979], ["S", 0.0277, 0.1719, 0.1289], ["Mo", 0.5265, 0.8372, 0.0632], ["S", 0.1936, 0.5037, 0.9975], ["S", 0.1929, 0.5042, 0.1286], ["Mo", 0.5297, 0.3377, 0.061], ["S", 0.1931, 0.0035, 0.9972], ["S", 0.1962, 0.0048, 0.1286], ["Mo", 0.6941, 0.6698, 0.0635], ["S", 0.36, 0.3377, 0.9971], ["S", 0.3658, 0.3385, 0.1271], ["Mo", 0.8606, 0.0037, 0.0638], ["S", 0.5255, 0.669, 0.9988], ["S", 0.5269, 0.671, 0.1291], ["Mo", 0.6952, 0.1707, 0.0615], ["S", 0.3603, 0.8364, 0.9969], ["S", 0.3601, 0.8382, 0.1281], ["Mo", 0.8613, 0.5037, 0.0619], ["S", 0.5277, 0.17, 0.9958], ["S", 0.5293, 0.1712, 0.1257], ["Mo", 0.0287, 0.8374, 0.0637], ["S", 0.6954, 0.506, 0.9963], ["S", 0.6954, 0.5025, 0.1274], ["Mo", 0.027, 0.3375, 0.0629], ["S", 0.6944, 0.002, 0.9974], ["S", 0.6934, 0.0052, 0.1284], ["O", 0.4548, 0.7028, 0.7639], ["Zr", 0.4636, 0.6693, 0.6808], ["Mg", 0.5232, 0.0998, 0.3269], ["O", 0.7495, 0.0174, 0.572], ["O", 0.6008, 0.3512, 0.6656], ["O", 0.4867, 0.9728, 0.7998], ["O", 0.3801, 0.4357, 0.4444], ["O", 0.2843, 0.4433, 0.6676], ["O", 0.1995, 0.651, 0.5377], ["O", 0.1761, 0.6592, 0.7566], ["Zr", 0.8152, 0.7331, 0.4489], ["O", 0.5696, 0.4918, 0.8222], ["Zr", 0.7183, 0.9889, 0.3443], ["O", 0.0127, 0.8725, 0.4154], ["O", 0.8295, 0.8487, 0.519], ["Zr", 0.3361, 0.7739, 0.8102], ["Zr", 0.4912, 0.1301, 0.6696], ["O", 0.3711, 0.411, 0.3374], ["O", 0.721, 0.2297, 0.6194], ["Zr", 0.0039, 0.7843, 0.8111], ["Zr", 0.6927, 0.0855, 0.7615], ["Zr", 0.4467, 0.3976, 0.6393], ["O", 0.2946, 0.9458, 0.5003], ["O", 0.4912, 0.8719, 0.5188], ["Zr", 0.4932, 0.6018, 0.3831], ["O", 0.0471, 0.3608, 0.7695], ["O", 0.2159, 0.8712, 0.8269], ["Zr", 0.1391, 0.884, 0.3533], ["O", 0.4127, 0.6895, 0.8684], ["Zr", 0.8973, 0.3776, 0.3603], ["Zr", 0.8686, 0.2358, 0.5555], ["Mg", 0.3465, 0.0345, 0.7837], ["O", 0.8426, 0.4343, 0.5491], ["O", 0.4724, 0.2263, 0.4633], ["O", 0.967, 0.8012, 0.2993], ["O", 0.1805, 0.7393, 0.3071], ["Zr", 0.498, 0.5291, 0.519], ["Zr", 0.0669, 0.2625, 0.7044], ["O", 0.3568, 0.9853, 0.3799], ["Zr", 0.6906, 0.9261, 0.487], ["O", 0.8406, 0.4416, 0.434], ["O", 0.5092, 0.2775, 0.3486], ["Zr", 0.9679, 0.4859, 0.7596], ["Zr", 0.784, 0.6304, 0.304], ["O", 0.6929, 0.1733, 0.5044], ["Zr", 0.0412, 0.5784, 0.4812], ["O", 0.9429, 0.5853, 0.8252], ["Zr", 0.1821, 0.4983, 0.598], ["Zr", 0.677, 0.3496, 0.4865], ["O", 0.1255, 0.0209, 0.5744], ["O", 0.9161, 0.091, 0.3062], ["O", 0.6677, 0.8032, 0.6803], ["O", 0.5873, 0.7031, 0.4642], ["O", 0.7513, 0.2966, 0.769], ["O", 0.132, 0.1311, 0.7202], ["Mg", 0.7914, 0.9844, 0.6478], ["Mg", 0.1711, 0.7414, 0.6836], ["O", 0.1224, 0.8079, 0.6157], ["O", 0.9762, 0.8934, 0.8702], ["Zr", 0.6029, 0.6867, 0.819], ["Mg", 0.1932, 0.603, 0.3576], ["O", 0.6895, 0.7564, 0.8944], ["Zr", 0.1064, 0.2385, 0.3128], ["O", 0.7898, 0.7411, 0.7812], ["Zr", 0.1459, 0.0, 0.6651], ["O", 0.5915, 0.9554, 0.4184], ["O", 0.9499, 0.1587, 0.4902], ["Mg", 0.0093, 0.0451, 0.4393], ["Zr", 0.8108, 0.4461, 0.6338], ["Zr", 0.3435, 0.2402, 0.4013], ["O", 0.2463, 0.2738, 0.2437], ["O", 0.3284, 0.1858, 0.6387], ["O", 0.4229, 0.0378, 0.5941], ["O", 0.0096, 0.507, 0.6652], ["O", 0.2989, 0.9658, 0.7033], ["O", 0.0239, 0.2859, 0.6208], ["O", 0.7203, 0.9443, 0.8113], ["O", 0.0849, 0.4566, 0.4221], ["O", 0.7391, 0.1914, 0.355], ["Zr", 0.4541, 0.3297, 0.2763], ["Zr", 0.9622, 0.8115, 0.5704], ["O", 0.0453, 0.4079, 0.5264], ["O", 0.571, 0.9598, 0.2966], ["O", 0.8165, 0.5366, 0.7191], ["O", 0.0741, 0.4058, 0.3159], ["O", 0.6986, 0.6144, 0.3804], ["O", 0.2095, 0.1633, 0.4759], ["Mg", 0.3, 0.8348, 0.5708], ["O", 0.8569, 0.5016, 0.3152], ["O", 0.5814, 0.0166, 0.6921], ["O", 0.8596, 0.1143, 0.7122], ["O", 0.8056, 0.9197, 0.4165], ["O", 0.6168, 0.5054, 0.254], ["Zr", 0.6237, 0.4085, 0.7598], ["O", 0.5596, 0.5371, 0.7079], ["O", 0.2086, 0.0998, 0.3398], ["O", 0.3165, 0.7019, 0.64], ["Zr", 0.3786, 0.8689, 0.4402], ["O", 0.2788, 0.4258, 0.5448], ["O", 0.9238, 0.9057, 0.6451], ["O", 0.4634, 0.1529, 0.2537], ["O", 0.6777, 0.5366, 0.4917], ["Mg", 0.5869, 0.0442, 0.5674], ["O", 0.4865, 0.3485, 0.5582], ["O", 0.5097, 0.5932, 0.6005], ["O", 0.957, 0.7024, 0.5007], ["O", 0.1209, 0.2342, 0.3965], ["O", 0.1614, 0.7251, 0.4185], ["O", 0.6237, 0.7491, 0.3167], ["O", 0.8138, 0.6344, 0.6173], ["O", 0.0236, 0.8168, 0.724], ["O", 0.3787, 0.6891, 0.3909], ["Zr", 0.8067, 0.7264, 0.695], ["Zr", 0.3189, 0.1225, 0.5363], ["Zr", 0.1445, 0.3348, 0.4726], ["O", 0.4671, 0.2142, 0.7523], ["H", 0.47, 0.1139, 0.2183], ["H", 0.1309, 0.7092, 0.2719], ["H", 0.211, 0.2235, 0.2087], ["H", 0.5714, 0.7682, 0.2884], ["H", 0.8147, 0.9595, 0.812], ["H", 0.6881, 0.8396, 0.9059], ["H", 0.882, 0.8543, 0.8857], ["H", 0.4147, 0.6891, 0.9091]]}, "structure_after_r2scan": {"lattice_angstrom": [[11.0, 0.0, 0.0], [-5.5, 9.526, 0.0], [0.0, 0.0, 23.717]], "sites_fractional": [["Mo", 0.2455, 0.6279, 0.0693], ["S", 0.9129, 0.2948, 0.0035], ["S", 0.9128, 0.2947, 0.1356], ["Mo", 0.4123, 0.9615, 0.0692], ["S", 0.0789, 0.6282, 0.0035], ["S", 0.0791, 0.628, 0.1354], ["Mo", 0.2463, 0.1277, 0.0696], ["S", 0.9113, 0.7928, 0.0037], ["S", 0.9116, 0.7936, 0.1357], ["Mo", 0.4123, 0.4618, 0.0701], ["S", 0.0794, 0.1274, 0.0036], ["S", 0.0774, 0.1261, 0.1343], ["Mo", 0.5791, 0.7943, 0.0693], ["S", 0.2461, 0.4612, 0.0036], ["S", 0.245, 0.4624, 0.1354], ["Mo", 0.5804, 0.295, 0.0695], ["S", 0.2453, 0.9614, 0.0035], ["S", 0.2457, 0.9608, 0.1355], ["Mo", 0.7449, 0.6271, 0.0698], ["S", 0.4131, 0.2953, 0.004], ["S", 0.415, 0.296, 0.1353], ["Mo", 0.9118, 0.9596, 0.0692], ["S", 0.5776, 0.626, 0.0041], ["S", 0.5789, 0.6293, 0.1356], ["Mo", 0.7467, 0.128, 0.0695], ["S", 0.4124, 0.7945, 0.0037], ["S", 0.4124, 0.7949, 0.1352], ["Mo", 0.9126, 0.4612, 0.0694], ["S", 0.5798, 0.1283, 0.0036], ["S", 0.5804, 0.1275, 0.1348], ["Mo", 0.0787, 0.7945, 0.0696], ["S", 0.746, 0.4614, 0.0035], ["S", 0.7468, 0.4611, 0.1356], ["Mo", 0.0791, 0.2947, 0.0694], ["S", 0.7463, 0.9618, 0.0038], ["S", 0.7458, 0.9606, 0.1353], ["O", 0.4407, 0.7173, 0.7626], ["Zr", 0.4482, 0.6811, 0.6793], ["Mg", 0.5111, 0.1105, 0.3258], ["O", 0.7358, 0.0314, 0.57], ["O", 0.5837, 0.3646, 0.6632], ["O", 0.4698, 0.9855, 0.7975], ["O", 0.3677, 0.45, 0.4418], ["O", 0.2673, 0.4554, 0.6653], ["O", 0.184, 0.6644, 0.5357], ["O", 0.1594, 0.6718, 0.7547], ["Zr", 0.8005, 0.7454, 0.4468], ["O", 0.5501, 0.5069, 0.8196], ["Zr", 0.7071, 0.0021, 0.3418], ["O", 0.9982, 0.8835, 0.4135], ["O", 0.8137, 0.8608, 0.517], ["Zr", 0.3194, 0.7871, 0.8081], ["Zr", 0.4757, 0.1436, 0.6676], ["O", 0.3614, 0.4247, 0.3341], ["O", 0.703, 0.2416, 0.6173], ["Zr", 0.9856, 0.7959, 0.8098], ["Zr", 0.6767, 0.0981, 0.7596], ["Zr", 0.4286, 0.409, 0.6368], ["O", 0.2829, 0.9607, 0.4976], ["O", 0.4795, 0.8855, 0.5161], ["Zr", 0.4811, 0.6149, 0.3805], ["O", 0.0304, 0.3738, 0.7673], ["O", 0.1987, 0.8838, 0.8248], ["Zr", 0.1267, 0.8959, 0.3522], ["O", 0.398, 0.7069, 0.8677], ["Zr", 0.8847, 0.3911, 0.3581], ["Zr", 0.8542, 0.2491, 0.5534], ["Mg", 0.3297, 0.0487, 0.7818], ["O", 0.8273, 0.4463, 0.5474], ["O", 0.4584, 0.24, 0.4611], ["O", 0.9563, 0.8146, 0.2969], ["O", 0.1657, 0.751, 0.3045], ["Zr", 0.4841, 0.5435, 0.517], ["Zr", 0.05, 0.2748, 0.7024], ["O", 0.3441, 0.9947, 0.3773], ["Zr", 0.6794, 0.9417, 0.4847], ["O", 0.8264, 0.4558, 0.4314], ["O", 0.4966, 0.289, 0.3468], ["Zr", 0.9509, 0.4983, 0.7571], ["Zr", 0.7724, 0.6453, 0.3014], ["O", 0.6786, 0.187, 0.5022], ["Zr", 0.0263, 0.5909, 0.4789], ["O", 0.9252, 0.597, 0.8229], ["Zr", 0.1663, 0.5114, 0.5959], ["Zr", 0.6629, 0.3633, 0.4842], ["O", 0.1103, 0.0317, 0.5718], ["O", 0.9052, 0.1054, 0.3035], ["O", 0.6522, 0.8156, 0.6786], ["O", 0.5745, 0.716, 0.4611], ["O", 0.7349, 0.3085, 0.7662], ["O", 0.1146, 0.1429, 0.7179], ["Mg", 0.7764, 0.996, 0.6456], ["Mg", 0.1577, 0.7554, 0.6818], ["O", 0.1058, 0.8199, 0.6142], ["O", 0.9557, 0.9033, 0.8695], ["Zr", 0.5861, 0.7029, 0.8192], ["Mg", 0.1808, 0.6165, 0.3553], ["O", 0.6728, 0.7709, 0.8955], ["Zr", 0.0952, 0.2537, 0.3102], ["O", 0.7714, 0.7498, 0.7798], ["Zr", 0.1297, 0.0119, 0.6628], ["O", 0.5793, 0.9693, 0.4156], ["O", 0.9345, 0.171, 0.4873], ["Mg", 0.9968, 0.0587, 0.435], ["Zr", 0.7931, 0.4574, 0.6318], ["Zr", 0.3312, 0.2551, 0.3993], ["O", 0.2358, 0.2811, 0.2418], ["O", 0.3119, 0.1978, 0.6368], ["O", 0.4068, 0.0503, 0.5921], ["O", 0.9925, 0.5171, 0.6631], ["O", 0.2827, 0.9786, 0.7015], ["O", 0.0078, 0.298, 0.6183], ["O", 0.7031, 0.9543, 0.8092], ["O", 0.07, 0.4695, 0.4197], ["O", 0.7277, 0.2041, 0.3526], ["Zr", 0.4443, 0.3407, 0.2738], ["Zr", 0.945, 0.8228, 0.5685], ["O", 0.0301, 0.4204, 0.5239], ["O", 0.5604, 0.972, 0.2931], ["O", 0.799, 0.548, 0.7171], ["O", 0.0617, 0.4196, 0.3131], ["O", 0.6861, 0.6264, 0.3781], ["O", 0.1945, 0.1773, 0.4733], ["Mg", 0.2826, 0.8476, 0.5689], ["O", 0.8462, 0.5172, 0.3132], ["O", 0.5638, 0.0292, 0.6907], ["O", 0.8431, 0.126, 0.7102], ["O", 0.7929, 0.9326, 0.4137], ["O", 0.6084, 0.5144, 0.2505], ["Zr", 0.6057, 0.4229, 0.7579], ["O", 0.5411, 0.549, 0.7053], ["O", 0.1946, 0.1115, 0.3397], ["O", 0.3003, 0.7134, 0.6382], ["Zr", 0.3667, 0.8806, 0.4381], ["O", 0.2642, 0.4405, 0.5421], ["O", 0.9083, 0.9174, 0.643], ["O", 0.4473, 0.1601, 0.2526], ["O", 0.6639, 0.55, 0.4903], ["Mg", 0.5717, 0.0574, 0.5652], ["O", 0.4689, 0.3612, 0.5557], ["O", 0.4936, 0.6058, 0.5984], ["O", 0.9424, 0.7148, 0.4988], ["O", 0.108, 0.2506, 0.3937], ["O", 0.1488, 0.7379, 0.417], ["O", 0.614, 0.7624, 0.3139], ["O", 0.7983, 0.647, 0.6158], ["O", 0.0061, 0.8289, 0.7228], ["O", 0.3673, 0.7027, 0.3877], ["Zr", 0.7906, 0.7386, 0.6935], ["Zr", 0.3038, 0.135, 0.5337], ["Zr", 0.1297, 0.3469, 0.4704], ["O", 0.4511, 0.2282, 0.7503], ["H", 0.4361, 0.1029, 0.2203], ["H", 0.1033, 0.7144, 0.2727], ["H", 0.1956, 0.2115, 0.2121], ["H", 0.5622, 0.7831, 0.2858], ["H", 0.7992, 0.974, 0.8114], ["H", 0.676, 0.8575, 0.9055], ["H", 0.8614, 0.8634, 0.8857], ["H", 0.4045, 0.7178, 0.9083]]}, "definitions": "The barrier for holes is the channel's valence edge less the insulator's, and that for electrons is the insulator's conduction edge less the channel's. By our own rule, the glass's valence edge passes over one filled level for every 20 anions, which in oxides usually puts it 0.2 to 0.7 eV under the highest, and with nitrogen can put it further. Its conduction edge passes over up to as many empty levels that are spread over fewer than ten atoms.", "run_times": ["r²SCAN and HSE06 on the channel in our DFT code, 2 runs (3 to 12 atoms): 8 to 30 s each on 16 vCPUs (AMD EPYC, Intel Xeon).", "melt, quench and vibrations of the glass with PET-MAD, 6 runs (98 atoms): 1,348 to 2,539 s each on 4 vCPUs (AMD EPYC).", "r²SCAN relaxation of the glass in our DFT code, 6 runs (98 atoms): 128 to 372 s each on 16 vCPUs (AMD EPYC, Intel Xeon).", "levels of the glass in our DFT code, once with HSE06 and twice with dielectric-dependent PBE0, 6 runs (98 atoms): 221 to 658 s each on 16 vCPUs (AMD EPYC, Intel Xeon).", "melt and quench of the film with PET-MAD, 16 runs (124 atoms): 1,217 to 3,455 s each on 4 vCPUs (AMD EPYC, Intel Xeon).", "relaxation of the sheet on the film with PET-MAD and D3, 16 runs (160 atoms): 345 to 771 s each on 4 vCPUs (AMD EPYC, Intel Xeon).", "r²SCAN+rVV10 relaxation of the stack in our DFT code, 16 runs (160 atoms): 58 to 186 s each on 16 vCPUs (AMD EPYC, Intel Xeon)."]}